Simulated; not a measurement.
{"material": "amorphous SiO₂/largely crystalline HfO₂ with an oxide layer of 50% B and 50% P", "family": "dipole layers between amorphous silica and largely crystalline hafnia", "design": {"dopant": "P", "codopant": "B", "share": 50}, "added_cations_1e14_per_cm2": {"B": 3.63, "P": 3.63}, "method": "Learned potentials made this structure. NEP89 quenched the two films, and PET-MAD relaxed them, and then, with every mass set to 25 u, melted the middle of the stack at 5000 K, held it at 3200 K for 4.5 ps, cooled it to 1400 K in 9 ps and then to 100 K, and relaxed it. r²SCAN at 500 eV (PAW, Γ point, dipole correction) then relaxed it for up to 12 steps, towards 0.12 eV/Å. Atoms tagged 0 stayed where the potentials put them, and those tagged 2 moved as one body. The undoped stacks' and crystalline oxides' values were calculated beforehand in the DFT code, with the same PAW files. A threshold shift is the vacuum step of a blank, which is the same stack with a layer of HfO₂, less this stack's. In trials with P alone, no chain of bonds joined the silica to the hafnia in 3 of 16 cells. The shift of such a cell is that of two separate faces with the oxide between them, and not of a bonded gate stack.", "check_against_measurements": "This method missed its check: for six elements, differences between mean shifts were 0.32 V off, where 0.25 was allowed and predicting no change gives 0.44. That supports a large change's direction, and not its size. The other quantities are unchecked. No measured shift was compared for B. No measured shift was compared for P.", "limits": "There is no silicon channel, gate metal or fixed charge, and the layer was put at the interface by hand. The potentials have no explicit long-range electrostatics. PET-MAD's energies favour large dipoles more than r²SCAN's do, so it probably exaggerates differences between layers. The slab's free faces can set its gap. The melt's height is fixed by an assumed volume for each oxide, which the added thickness mostly repeats.", "note": "This is one small glass. Its step scatters from glass to glass by 0.6 to 1.2 V, depending on the layer, so only the mean of many is a prediction. A state's shares are as the DFT code divides it among the atoms, and another division would give other shares.", "zero_of_the_shifts": "The blank only adds HfO₂ to HfO₂, which should shift nothing, yet its vacuum step lies 0.26 ± 0.05 V from that of the stack with no layer, for an unknown cause. So the zero of these shifts is unsure by about that much, and those from the blank were mostly more negative than the measured ones.", "threshold_shift_of_all_cells_V": {"mean": -0.343, "standard_error": 0.113, "cells": 126, "mean_from_the_stack_with_no_layer": -0.078}, "r2SCAN": {"vacuum_step_hafnia_less_silica_eV": 0.046, "slab_gap_eV": 3.777, "highest_filled_state_shares": {"O": 0.95, "Si": 0.0, "Hf": 0.05, "B": 0.0, "P": 0.0}, "lowest_empty_state_shares": {"O": 0.68, "Si": 0.31, "Hf": 0.0, "B": 0.0, "P": 0.0}, "threshold_shift_V": -2.049, "largest_force_left_eV_per_angstrom": 0.087, "dopants": {"B": {"effective_coordination_number": 2.95, "oxygen_bond_angstrom": 1.369, "share_of_its_oxygens_on_Si": 0.36, "share_of_its_oxygens_on_Hf": 0.27}, "P": {"effective_coordination_number": 3.96, "oxygen_bond_angstrom": 1.535, "share_of_its_oxygens_on_Si": 0.12, "share_of_its_oxygens_on_Hf": 0.69}}, "Si_O_Si_bridges": 43, "oxygens_on_one_Si": 10, "O_O_bonds": 0}, "structure_from_the_learned_potentials": {"cell_angstrom": [10.5, 10.5, 30.0], "elements": "O O Si O Si Si Si O O O O Si O O O O O O O Si O Si O Si O Si Si O O Si O Si O O O O O Si O O Si O Si Si O O Si O O O O Si Si O O O Si O Si O O O O O O O O Si O Si Si O Hf O O Hf O Hf O O Hf O Hf O O O O O Hf Hf O O Hf O O O O Hf O O Hf O O O O O O O Hf Hf O O O O Hf O Hf O Hf Hf O O Hf Hf Hf O O Hf O O Hf O Hf O O O O Hf O Hf O O O O O O B O P O O B O B O O P O O O B O P O O P O O", "tags": "011100011011011010010101011011011011110001000101111110110001100010011101221111111222212112211211212112111122122121222221122211212222211122112121111111111111111111111111", "positions_angstrom": [[1.367, 3.552, 9.14], [0.718, 3.388, 13.958], [6.847, 4.949, 9.699], [3.939, 5.374, 12.33], [2.68, 0.043, 7.345], [1.785, 3.06, 7.644], [7.221, 2.867, 6.029], [4.567, 9.232, 13.294], [9.002, 9.339, 10.831], [1.906, 1.447, 7.577], [6.35, 9.386, 11.526], [3.342, 8.739, 12.342], [5.672, 4.278, 8.732], [0.251, 0.194, 11.931], [3.793, 8.338, 10.836], [3.459, 10.0, 8.691], [3.187, 3.203, 16.519], [0.466, 3.497, 6.719], [2.461, 7.602, 8.671], [10.395, 3.571, 17.386], [6.526, 1.433, 5.628], [2.672, 5.942, 13.182], [8.234, 2.994, 7.381], [7.55, 9.985, 10.642], [9.153, 5.465, 6.651], [5.535, 5.668, 12.304], [7.834, 1.128, 12.916], [6.089, 9.77, 6.862], [7.737, 0.977, 11.282], [5.493, 10.319, 12.563], [8.081, 5.749, 8.97], [10.287, 10.268, 10.438], [9.208, 4.869, 12.752], [5.876, 3.805, 6.242], [9.38, 3.569, 16.132], [1.302, 5.43, 12.488], [6.053, 5.942, 10.776], [0.909, 2.42, 10.219], [10.291, 7.312, 7.964], [7.688, 7.738, 7.44], [4.943, 3.433, 7.553], [8.883, 0.166, 13.656], [8.811, 6.591, 7.772], [9.366, 3.856, 6.499], [3.839, 0.305, 6.198], [2.469, 10.084, 12.249], [5.399, 0.698, 6.594], [2.311, 1.706, 10.637], [0.213, 3.221, 11.426], [6.428, 4.422, 12.816], [2.574, 7.546, 13.048], [0.231, 4.253, 12.658], [7.882, 3.976, 12.276], [5.242, 8.067, 8.652], [7.678, 3.898, 10.664], [5.742, 6.813, 13.471], [3.756, 8.474, 9.223], [8.5, 3.417, 5.11], [6.584, 8.789, 8.029], [4.583, 0.934, 11.778], [9.552, 9.539, 16.02], [1.533, 9.385, 7.049], [3.312, 3.668, 7.342], [7.314, 9.8, 9.078], [6.421, 0.678, 13.554], [0.505, 9.265, 9.442], [5.182, 1.82, 7.784], [10.463, 10.474, 13.489], [8.23, 2.649, 13.123], [2.985, 1.098, 11.957], [1.046, 8.33, 8.228], [10.369, 1.25, 9.726], [8.408, 9.66, 23.356], [4.91, 0.595, 24.883], [8.47, 8.839, 17.991], [2.071, 9.55, 17.452], [3.795, 6.427, 17.633], [3.284, 3.222, 20.717], [7.904, 0.446, 17.008], [1.158, 7.482, 20.205], [10.257, 3.404, 20.726], [10.155, 5.528, 23.075], [1.403, 4.409, 23.36], [3.158, 0.272, 23.072], [3.156, 5.519, 23.065], [4.826, 1.768, 20.787], [10.158, 0.277, 23.064], [5.822, 5.618, 18.896], [7.82, 5.005, 19.437], [6.657, 6.995, 24.457], [1.405, 0.594, 24.884], [0.768, 4.96, 17.114], [9.924, 7.21, 20.978], [1.403, 3.036, 24.834], [9.594, 3.446, 18.753], [6.885, 3.22, 19.292], [4.902, 3.037, 24.838], [4.782, 0.29, 19.522], [3.155, 2.993, 22.878], [3.161, 9.492, 19.071], [7.033, 2.181, 20.858], [8.404, 5.848, 24.89], [9.652, 7.105, 15.16], [1.15, 1.926, 20.43], [1.531, 4.284, 21.291], [9.012, 1.552, 20.727], [10.156, 8.25, 22.877], [6.656, 8.249, 22.874], [7.368, 8.745, 19.619], [10.157, 6.998, 24.462], [4.907, 5.846, 24.879], [7.842, 6.952, 20.336], [10.158, 3.001, 22.876], [0.517, 10.218, 18.447], [3.157, 6.992, 24.453], [3.157, 8.245, 22.869], [10.158, 1.744, 24.458], [6.658, 0.276, 23.066], [6.658, 1.742, 24.462], [2.928, 8.336, 20.771], [8.253, 3.966, 21.296], [8.408, 0.594, 24.884], [1.406, 9.659, 23.356], [3.157, 1.742, 24.462], [0.057, 0.262, 20.292], [3.962, 6.751, 20.118], [8.406, 8.289, 24.83], [2.658, 5.131, 16.645], [4.906, 8.287, 24.827], [8.409, 3.036, 24.832], [4.906, 4.404, 23.359], [6.658, 5.524, 23.068], [8.407, 4.411, 23.362], [1.465, 9.755, 21.318], [5.698, 7.346, 15.841], [9.076, 9.186, 20.72], [1.409, 8.288, 24.828], [4.908, 9.658, 23.356], [6.774, 0.145, 20.013], [8.746, 5.425, 15.898], [1.409, 5.847, 24.886], [5.717, 8.508, 18.166], [6.652, 2.997, 22.881], [8.354, 5.793, 17.674], [3.829, 8.849, 16.488], [7.005, 5.599, 15.066], [8.635, 9.782, 17.064], [1.048, 2.394, 17.462], [2.57, 2.072, 17.361], [3.434, 4.528, 18.978], [3.226, 1.896, 18.724], [1.382, 2.194, 13.842], [1.113, 8.118, 16.305], [6.531, 0.275, 16.953], [2.631, 0.762, 16.582], [6.181, 9.712, 16.05], [5.296, 8.588, 16.678], [5.581, 0.823, 17.688], [2.777, 5.588, 14.755], [0.798, 1.057, 14.336], [6.156, 6.594, 14.762], [2.577, 2.107, 13.176], [4.338, 5.808, 18.988], [4.736, 4.314, 21.318], [0.343, 8.982, 14.063], [10.4, 8.381, 15.433], [4.667, 9.455, 21.124], [9.825, 5.426, 20.18]]}, "structure_after_r2SCAN": {"cell_angstrom": [10.5, 10.5, 30.0], "elements": "O O Si O Si Si Si O O O O Si O O O O O O O Si O Si O Si O Si Si O O Si O Si O O O O O Si O O Si O Si Si O O Si O O O O Si Si O O O Si O Si O O O O O O O O Si O Si Si O Hf O O Hf O Hf O O Hf O Hf O O O O O Hf Hf O O Hf O O O O Hf O O Hf O O O O O O O Hf Hf O O O O Hf O Hf O Hf Hf O O Hf Hf Hf O O Hf O O Hf O Hf O O O O Hf O Hf O O O O O O B O P O O B O B O O P O O O B O P O O P O O", "tags": "011100011011011010010101011011011011110001000101111110110001100010011101221111111222212112211211212112111122122121222221122211212222211122112121111111111111111111111111", "positions_angstrom": [[1.367, 3.552, 9.14], [0.649, 3.318, 13.938], [6.851, 4.939, 9.707], [3.923, 5.301, 12.33], [2.68, 0.043, 7.345], [1.785, 3.06, 7.644], [7.221, 2.867, 6.029], [4.549, 9.212, 13.292], [8.987, 9.346, 10.818], [1.906, 1.447, 7.577], [6.336, 9.394, 11.533], [3.331, 8.684, 12.352], [5.672, 4.278, 8.732], [0.218, 0.21, 11.923], [3.787, 8.312, 10.831], [3.459, 10.0, 8.691], [3.202, 3.07, 16.494], [0.466, 3.497, 6.719], [2.461, 7.602, 8.671], [10.413, 3.455, 17.37], [6.526, 1.433, 5.628], [2.684, 5.87, 13.231], [8.234, 2.994, 7.381], [7.532, 9.991, 10.646], [9.153, 5.465, 6.651], [5.514, 5.604, 12.299], [7.788, 1.12, 12.901], [6.089, 9.77, 6.862], [7.697, 0.99, 11.26], [5.45, 10.315, 12.563], [8.081, 5.749, 8.97], [10.272, 10.275, 10.428], [9.186, 4.858, 12.747], [5.876, 3.805, 6.242], [9.408, 3.469, 16.108], [1.288, 5.4, 12.549], [6.043, 5.912, 10.776], [0.883, 2.417, 10.215], [10.291, 7.312, 7.964], [7.688, 7.738, 7.44], [4.943, 3.433, 7.553], [8.798, 0.09, 13.596], [8.811, 6.591, 7.772], [9.366, 3.856, 6.499], [3.839, 0.305, 6.198], [2.418, 10.002, 12.234], [5.399, 0.698, 6.594], [2.259, 1.664, 10.638], [0.187, 3.241, 11.398], [6.392, 4.335, 12.776], [2.617, 7.476, 13.082], [0.206, 4.23, 12.666], [7.876, 3.954, 12.272], [5.242, 8.067, 8.652], [7.695, 3.889, 10.651], [5.747, 6.747, 13.45], [3.756, 8.474, 9.223], [8.5, 3.417, 5.11], [6.584, 8.789, 8.029], [4.51, 0.891, 11.765], [9.532, 9.455, 15.949], [1.533, 9.385, 7.049], [3.312, 3.668, 7.342], [7.314, 9.8, 9.078], [6.359, 0.721, 13.527], [0.505, 9.265, 9.442], [5.182, 1.82, 7.784], [10.386, 10.416, 13.47], [8.243, 2.624, 13.107], [2.912, 1.029, 11.962], [1.046, 8.33, 8.228], [10.338, 1.255, 9.705], [8.418, 9.554, 23.34], [4.92, 0.489, 24.867], [8.519, 8.745, 17.956], [2.111, 9.426, 17.43], [3.824, 6.356, 17.626], [3.302, 3.124, 20.702], [7.929, 0.361, 17.003], [1.184, 7.365, 20.195], [10.273, 3.29, 20.715], [10.166, 5.422, 23.058], [1.414, 4.302, 23.344], [3.168, 0.166, 23.056], [3.166, 5.413, 23.049], [4.844, 1.663, 20.756], [10.168, 0.171, 23.048], [5.841, 5.518, 18.883], [7.833, 4.893, 19.43], [6.668, 6.889, 24.44], [1.416, 0.488, 24.868], [0.806, 4.84, 17.112], [9.956, 7.085, 20.964], [1.413, 2.93, 24.818], [9.615, 3.325, 18.734], [6.906, 3.107, 19.275], [4.913, 2.931, 24.822], [4.81, 0.181, 19.503], [3.166, 2.887, 22.862], [3.204, 9.356, 19.036], [7.05, 2.074, 20.847], [8.415, 5.741, 24.874], [9.654, 7.012, 15.134], [1.159, 1.817, 20.39], [1.55, 4.17, 21.269], [9.028, 1.435, 20.712], [10.166, 8.144, 22.861], [6.667, 8.143, 22.857], [7.411, 8.639, 19.596], [10.168, 6.892, 24.446], [4.917, 5.74, 24.863], [7.87, 6.841, 20.302], [10.168, 2.895, 22.86], [0.563, 10.106, 18.41], [3.168, 6.886, 24.437], [3.167, 8.139, 22.853], [10.169, 1.638, 24.442], [6.669, 0.17, 23.05], [6.668, 1.636, 24.446], [2.951, 8.241, 20.763], [8.263, 3.86, 21.273], [8.418, 0.488, 24.868], [1.417, 9.553, 23.339], [3.168, 1.636, 24.446], [0.082, 0.152, 20.261], [3.977, 6.641, 20.114], [8.417, 8.183, 24.814], [2.706, 4.996, 16.693], [4.916, 8.181, 24.811], [8.419, 2.93, 24.816], [4.917, 4.298, 23.343], [6.668, 5.418, 23.052], [8.418, 4.305, 23.346], [1.486, 9.656, 21.291], [5.776, 7.266, 15.815], [9.119, 9.065, 20.665], [1.419, 8.182, 24.812], [4.918, 9.552, 23.34], [6.795, 0.021, 19.99], [8.768, 5.322, 15.882], [1.419, 5.74, 24.87], [5.77, 8.415, 18.119], [6.662, 2.891, 22.865], [8.363, 5.674, 17.645], [3.875, 8.741, 16.437], [7.052, 5.51, 14.997], [8.654, 9.693, 17.032], [1.055, 2.268, 17.415], [2.574, 1.938, 17.328], [3.456, 4.432, 18.925], [3.217, 1.766, 18.694], [1.296, 2.115, 13.846], [1.132, 8.067, 16.202], [6.555, 0.195, 16.929], [2.636, 0.634, 16.538], [6.216, 9.642, 16.007], [5.342, 8.508, 16.638], [5.595, 0.726, 17.661], [2.809, 5.471, 14.785], [0.694, 0.992, 14.348], [6.2, 6.514, 14.735], [2.494, 2.014, 13.189], [4.361, 5.718, 18.977], [4.744, 4.213, 21.286], [0.267, 8.9, 13.971], [10.39, 8.305, 15.369], [4.679, 9.359, 21.108], [9.848, 5.308, 20.156]]}, "run_times": ["melt and quench of 2 cells with the learned potential PET-MAD, 64 runs (168 atoms): 2,124 to 6,098 s each on 4 vCPUs (AMD EPYC, Intel Xeon).", "r²SCAN relaxation, 128 runs (168 atoms): 118 to 1,279 s each on 16 vCPUs (AMD EPYC, Intel Xeon).", "HSE06 single point, 4 runs (168 atoms): 417 to 1,063 s each on 16 vCPUs (AMD EPYC, Intel Xeon)."]}